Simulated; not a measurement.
{"formula": "Rb2K5O2Br3", "space_group": "I4/mmm", "property": "electric field gradients and quadrupole couplings", "method": {"name": "r²SCAN+rVV10", "program": "dft", "known_error": "In our tests on 74 crystals, 83 quadrupole couplings of various elements lay typically 10% from the measured ones, and within 25% four times in five, though small ones can be far off."}, "notes": ["The gradients are for atoms at rest. Vzz is the tensor's principal value of largest size. A coupling is the size of eQVzz/h, for the isotope's tabulated quadrupole moment Q (Stone, IAEA, INDC(NDS)-0833, 2021). A site's number counts its element's sites in the structure's order.", "The remaining notes are on the crystal's structure and ground state.", "The gap in r²SCAN+rVV10 is typically 20 to 30% too narrow, by our tests."], "values": {"sites": {"Rb": {"Vzz_1e21_V_per_m2": -9.44, "asymmetry": 0.0, "isotope": "87Rb", "quadrupole_coupling_size_MHz": 30.5, "highest_NQR_line_MHz": 15.2}, "K1": {"Vzz_1e21_V_per_m2": -9.39, "asymmetry": 0.0, "isotope": "39K", "quadrupole_coupling_size_MHz": 13.7, "highest_NQR_line_MHz": 6.85}, "K2": {"Vzz_1e21_V_per_m2": -9.45, "asymmetry": 0.05, "isotope": "39K", "quadrupole_coupling_size_MHz": 13.8, "highest_NQR_line_MHz": 6.89}, "O": {"Vzz_1e21_V_per_m2": 0.33, "asymmetry": 0.0, "isotope": "17O", "quadrupole_coupling_size_MHz": 0.205, "highest_NQR_line_MHz": 0.062}, "Br1": {"Vzz_1e21_V_per_m2": -1.12, "asymmetry": 0.0, "Vzz_axis": "along c", "isotope": "79Br", "quadrupole_coupling_size_MHz": 8.34, "highest_NQR_line_MHz": 4.17}, "Br2": {"Vzz_1e21_V_per_m2": -1.04, "asymmetry": 0.0, "Vzz_axis": "along c (towards a neighbouring Rb)", "isotope": "79Br", "quadrupole_coupling_size_MHz": 7.77, "highest_NQR_line_MHz": 3.88}}}, "structure": {"cell": {"a": 5.143, "c": 27.315}, "sites": [["Rb", "4e", 0, 0, 0.1919], ["K", "2a", 0, 0, 0], ["K", "8g", 0, 0.5, 0.0932], ["O", "4e", 0, 0, 0.095], ["Br", "2b", 0, 0, 0.5], ["Br", "4e", 0, 0, 0.3205]], "relaxed_in": "r²SCAN+rVV10", "starting_structure": "a calculated one from the Alexandria database"}, "ground_state": {"method": "r²SCAN+rVV10", "program": "dft", "energy_above_hull_meV_per_atom": 0, "magnetic_order": "none"}, "notes_on_the_results": {"notes": ["By Löwdin's projections, Br1's p orbital along the axis of Vzz holds 1.92 electrons, and the two across it 1.91 each on average; Br2's p orbital along the axis of Vzz holds 1.92 electrons, and the two across it 1.92 each on average. These counts move charge from anions to cations, so they compare only between sites with like neighbours, and to about 0.03 electron. In our tests an imbalance of under 0.2 electron followed the gradient poorly."]}, "run_times": {"this_property": ["r²SCAN+rVV10 single point with electric field gradients (12 atoms, 100 k-points): 32 s on 4 vCPUs (Intel Xeon).", "r²SCAN+rVV10 single point (12 atoms, 100 k-points): 12 s on 4 vCPUs (AMD EPYC).", "Together these used 2.9 vCPU-minutes."]}}